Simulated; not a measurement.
{"formula": "YP3O9", "space_group": "C222_1", "property": "phonon spectrum", "method": {"name": "harmonic phonons by finite displacements in r²SCAN", "program": "The DFT code for the forces and phonopy 4.13 for the dynamical matrices, with our own scripts for the force constants, their interpolation and the sums", "known_error": "In our tests of r²SCAN on insulators without moments, the highest optical frequency at Γ, without any longitudinal shift, was typically 1.3% from the measured one (91 crystals) and the entropy at 298 K 1.2% (62), with nine in ten within about 6 and 4%, but one soft polar mode was 30% too low. Those tests had phonopy's usual interpolation, and not this one, which hasn't been tested against measurement. It's least sure for the softest sound waves, which it can make too stiff or too soft, and so for the displacements, above all in layers, chains or molecules."}, "notes": ["The force constants are from frozen waves at 6 distinct wavevectors, on a superlattice that is at least 13 Å across.", "The LO–TO splitting is from Born charges and ε∞ found by perturbation theory with r²SCAN.", "The optical frequencies at Γ are without the shift of the longitudinal modes.", "The sums over the modes are given whether or not the crystal survives to each temperature, and leave out anharmonicity and thermal expansion.", "An instability between the calculated wavevectors could be missed, as could a weak one to a uniform strain.", "The Debye temperature is that of a Debye spectrum with the same mean frequency, and can lie far from the usual one, which rests on the sound waves.", "Wavevectors q are in the reciprocal axes of the conventional cell. After ≡ comes the shortest equivalent one.", "The remaining notes are on the crystal's structure and ground state.", "The gap in r²SCAN is typically 20 to 30% too narrow, by our tests."], "structure": {"cell": {"a": 8.402, "b": 10.953, "c": 7.153}, "sites": [["Y", "4a", 0.1237, 0, 0], ["P", "4a", 0.7495, 0, 0], ["P", "8c", 0.0136, 0.3229, 0.457], ["O", "4b", 0, 0.3748, 0.25], ["O", "8c", 0.0163, 0.19, 0.0358], ["O", "8c", 0.1368, 0.3896, 0.9502], ["O", "8c", 0.1516, 0.0213, 0.6723], ["O", "8c", 0.1623, 0.3726, 0.5385]], "relaxed_in": "r²SCAN", "starting_structure": "a calculated one from the Alexandria database"}, "values": {"has_imaginary_modes": false, "highest_frequency_cm-1": 1377, "optical_frequencies_at_gamma_cm-1": [56, 65, 70, 80, 100, 112, 120, 129, 143, 146, 152, 156, 166, 170, 183, 212, 221, 221, 236, 237, 250, 257, 279, 282, 294, 295, 301, 330, 339, 351, 358, 365, 370, 386, 389, 407, 436, 453, 459, 460, 472, 472, 494, 499, 520, 530, 530, 557, 561, 565, 572, 681, 688, 715, 754, 773, 818, 951, 999, 1006, 1050, 1068, 1078, 1088, 1115, 1132, 1150, 1160, 1170, 1181, 1204, 1267, 1277, 1278, 1284], "highest_longitudinal_frequency_at_gamma_cm-1": 1371, "frequencies_at_zone_boundary_cm-1": {"q = (0, 0, 1/2)": [50, 50, 56, 56, 78, 78, 84, 84, 124, 124, 143, 143, 148, 148, 168, 168, 194, 194, 219, 219, 224, 224, 245, 245, 266, 266, 281, 281, 303, 303, 342, 342, 352, 352, 368, 368, 390, 390, 417, 417, 457, 457, 482, 482, 490, 490, 500, 500, 538, 538, 557, 557, 584, 584, 686, 686, 726, 726, 805, 805, 976, 976, 1034, 1034, 1078, 1078, 1101, 1101, 1142, 1142, 1190, 1190, 1219, 1219, 1270, 1270, 1282, 1282], "q = (1, 0, 0) ≡ (0, 1, 0)": [51, 87, 95, 100, 101, 107, 116, 117, 124, 127, 138, 141, 154, 162, 177, 185, 193, 199, 200, 200, 212, 232, 237, 242, 248, 266, 274, 275, 314, 317, 318, 332, 343, 353, 356, 363, 369, 390, 411, 425, 450, 465, 474, 487, 494, 503, 508, 528, 552, 555, 558, 561, 565, 574, 692, 694, 700, 756, 758, 813, 952, 1004, 1031, 1072, 1078, 1083, 1101, 1101, 1132, 1152, 1152, 1172, 1180, 1195, 1256, 1262, 1322, 1377], "q = (1/2, 1/2, 0)": [55, 64, 80, 91, 92, 96, 102, 108, 122, 122, 132, 139, 146, 158, 162, 164, 194, 200, 203, 212, 222, 238, 245, 247, 257, 270, 284, 284, 305, 312, 330, 346, 348, 350, 353, 372, 376, 395, 407, 429, 454, 465, 471, 476, 479, 498, 499, 523, 537, 544, 561, 564, 570, 574, 688, 691, 708, 755, 771, 815, 952, 1002, 1027, 1052, 1076, 1083, 1083, 1131, 1135, 1150, 1155, 1174, 1179, 1201, 1274, 1274, 1305, 1350], "q = (1, 0, 1/2) ≡ (0, 1, 1/2)": [73, 73, 87, 87, 110, 110, 124, 124, 142, 142, 146, 146, 160, 160, 192, 192, 196, 196, 198, 198, 215, 215, 241, 241, 250, 250, 293, 293, 306, 306, 329, 329, 342, 342, 361, 361, 378, 378, 418, 418, 470, 470, 484, 484, 487, 487, 519, 519, 556, 556, 560, 560, 575, 575, 692, 692, 721, 721, 790, 790, 971, 971, 1051, 1051, 1078, 1078, 1102, 1102, 1144, 1144, 1175, 1175, 1187, 1187, 1259, 1259, 1345, 1345], "q = (1/2, 1/2, 1/2)": [76, 76, 87, 87, 92, 92, 113, 113, 127, 127, 139, 139, 160, 160, 166, 166, 192, 192, 211, 211, 229, 229, 247, 247, 263, 263, 285, 285, 303, 303, 335, 335, 349, 349, 368, 368, 382, 382, 416, 416, 466, 466, 480, 480, 487, 487, 511, 511, 544, 544, 561, 561, 579, 579, 690, 690, 724, 724, 796, 796, 971, 971, 1045, 1045, 1078, 1078, 1097, 1097, 1143, 1143, 1183, 1183, 1191, 1191, 1275, 1275, 1320, 1320]}, "dispersion_cm-1": {"(ζ, 0, 0)": {"ζ = 0": [0, 0, 0, 56, 65, 70, 80, 100, 112, 120, 129, 143, 148, 152, 156, 166, 170, 201, 212, 221, 221, 236, 250, 257, 265, 279, 294, 295, 300, 309, 330, 340, 351, 358, 366, 370, 386, 389, 407, 436, 453, 459, 460, 472, 476, 494, 506, 530, 530, 547, 557, 561, 572, 579, 683, 688, 715, 754, 773, 818, 951, 999, 1028, 1050, 1068, 1078, 1088, 1132, 1142, 1150, 1170, 1178, 1181, 1204, 1277, 1278, 1284, 1332], "ζ = 1/2*": [43, 55, 73, 83, 90, 101, 105, 113, 124, 131, 136, 140, 150, 163, 165, 169, 174, 193, 197, 228, 232, 234, 240, 244, 252, 272, 286, 288, 300, 312, 332, 337, 343, 352, 363, 365, 376, 394, 408, 429, 451, 468, 470, 481, 482, 498, 500, 525, 539, 546, 556, 564, 569, 579, 688, 692, 708, 755, 766, 815, 952, 1011, 1016, 1059, 1076, 1081, 1083, 1134, 1137, 1150, 1157, 1173, 1179, 1202, 1268, 1274, 1305, 1348], "ζ = 1": [51, 87, 95, 100, 101, 107, 116, 117, 124, 127, 138, 141, 154, 162, 177, 185, 193, 199, 200, 200, 212, 232, 237, 242, 248, 266, 274, 275, 314, 317, 318, 332, 343, 353, 356, 363, 369, 390, 411, 425, 450, 465, 474, 487, 494, 503, 508, 528, 552, 555, 558, 561, 565, 574, 692, 694, 700, 756, 758, 813, 952, 1004, 1031, 1072, 1078, 1083, 1101, 1101, 1132, 1152, 1152, 1172, 1180, 1195, 1256, 1262, 1322, 1377]}, "(0, ζ, 0)": {"ζ = 0": [0, 0, 0, 56, 65, 70, 80, 100, 112, 120, 129, 143, 146, 152, 158, 166, 172, 183, 212, 221, 226, 237, 250, 257, 271, 279, 282, 295, 298, 301, 330, 339, 351, 358, 365, 370, 387, 389, 407, 436, 453, 460, 472, 472, 494, 499, 501, 520, 530, 530, 561, 565, 570, 572, 681, 688, 715, 754, 773, 821, 951, 1006, 1050, 1051, 1068, 1078, 1088, 1115, 1132, 1150, 1160, 1171, 1182, 1204, 1267, 1277, 1278, 1371], "ζ = 1/2*": [36, 60, 77, 86, 97, 103, 104, 114, 119, 122, 129, 138, 145, 152, 162, 170, 183, 189, 207, 211, 214, 235, 235, 241, 271, 274, 280, 288, 309, 310, 332, 336, 345, 353, 362, 364, 376, 391, 407, 432, 452, 460, 473, 480, 495, 500, 502, 528, 535, 543, 559, 561, 572, 573, 687, 689, 709, 756, 765, 818, 951, 1005, 1036, 1070, 1071, 1082, 1093, 1106, 1134, 1151, 1153, 1171, 1181, 1200, 1261, 1270, 1302, 1374], "ζ = 1": [51, 87, 95, 100, 101, 107, 116, 117, 124, 127, 138, 141, 154, 162, 177, 185, 193, 199, 200, 200, 212, 232, 237, 242, 248, 266, 274, 275, 314, 317, 318, 332, 343, 353, 356, 363, 369, 390, 411, 425, 450, 465, 474, 487, 494, 503, 508, 528, 552, 555, 558, 561, 565, 574, 692, 694, 700, 756, 758, 813, 952, 1004, 1031, 1072, 1078, 1083, 1101, 1101, 1132, 1152, 1152, 1172, 1180, 1195, 1256, 1262, 1322, 1377]}, "(0, 0, ζ)": {"ζ = 0": [0, 0, 0, 57, 65, 70, 80, 100, 112, 120, 132, 146, 152, 156, 159, 166, 170, 183, 220, 221, 236, 237, 244, 250, 257, 279, 282, 294, 295, 301, 330, 339, 351, 362, 365, 370, 386, 392, 407, 436, 456, 459, 472, 472, 475, 499, 506, 520, 530, 530, 557, 561, 565, 585, 681, 688, 715, 754, 789, 818, 970, 999, 1006, 1050, 1078, 1085, 1088, 1115, 1135, 1160, 1170, 1181, 1204, 1230, 1267, 1278, 1279, 1284], "ζ = 1/4*": [29, 32, 57, 67, 69, 75, 85, 89, 106, 133, 134, 142, 151, 153, 159, 172, 181, 182, 220, 221, 228, 237, 243, 249, 258, 279, 280, 281, 297, 307, 333, 343, 348, 360, 366, 369, 388, 392, 409, 429, 457, 458, 476, 477, 480, 498, 501, 509, 535, 536, 556, 560, 573, 586, 683, 687, 716, 744, 795, 814, 971, 986, 1020, 1045, 1078, 1080, 1095, 1110, 1137, 1149, 1180, 1197, 1200, 1229, 1268, 1275, 1280, 1283], "ζ = 1/2": [50, 50, 56, 56, 78, 78, 84, 84, 124, 124, 143, 143, 148, 148, 168, 168, 194, 194, 219, 219, 224, 224, 245, 245, 266, 266, 281, 281, 303, 303, 342, 342, 352, 352, 368, 368, 390, 390, 417, 417, 457, 457, 482, 482, 490, 490, 500, 500, 538, 538, 557, 557, 584, 584, 686, 686, 726, 726, 805, 805, 976, 976, 1034, 1034, 1078, 1078, 1101, 1101, 1142, 1142, 1190, 1190, 1219, 1219, 1270, 1270, 1282, 1282]}}, "density_of_states": {"bin_width_cm-1": 100, "percent_of_modes": [7, 16, 13, 12, 10, 10, 3, 4, 1, 2, 7, 8, 3, 2]}, "mean_frequency_cm-1": 529, "mean_frequency_by_element_cm-1": {"Y": 177, "P": 649, "O": 529}, "debye_temperature_of_the_mean_frequency_K": 1015, "widest_gap_cm-1": 130, "branch_groups": [{"branches": 38, "range_cm-1": [0, 395], "kinetic_energy_percent": {"O": 70, "Y": 15, "P": 14}}, {"branches": 2, "range_cm-1": [406, 436], "kinetic_energy_percent": {"O": 89, "P": 11}}, {"branches": 14, "range_cm-1": [450, 586], "kinetic_energy_percent": {"O": 71, "P": 28}}, {"branches": 2, "range_cm-1": [681, 694], "kinetic_energy_percent": {"P": 50, "O": 49}}, {"branches": 4, "range_cm-1": [700, 821], "kinetic_energy_percent": {"P": 60, "O": 40}}, {"branches": 14, "range_cm-1": [951, 1230], "kinetic_energy_percent": {"O": 76, "P": 24}}, {"branches": 4, "range_cm-1": [1256, 1377], "kinetic_energy_percent": {"O": 56, "P": 44}}], "zero_point_energy_meV_per_atom": 98.4, "vibrational_free_energy_meV_per_atom": {"50 K": 98, "100 K": 97, "200 K": 89, "298 K": 76, "600 K": 4, "1000 K": -141}, "vibrational_entropy_J_per_K_mol_atoms": {"50 K": 1.2, "100 K": 4.1, "200 K": 10.5, "298 K": 16.0, "600 K": 28.9, "1000 K": 40.3}, "isochoric_heat_capacity_J_per_K_mol_atoms": {"50 K": 2.5, "100 K": 6.4, "200 K": 12.1, "298 K": 15.6, "600 K": 21.0, "1000 K": 23.3}, "isochoric_specific_heat_at_298_K_J_per_g_K": 0.623, "mean_on_site_force_constant_N_per_m": {"Y": 206, "P": 1048, "O": 397}, "rms_displacement_along_one_axis_at_298_K_Å": {"Y": 0.073, "P": 0.076, "O": 0.11}, "rms_displacement_along_one_axis_at_0_K_Å": {"Y": 0.036, "P": 0.041, "O": 0.062}, "rms_displacement_by_axis_at_298_K_Å": {"Y": {"a": 0.072, "b": 0.07, "c": 0.077}, "P": {"a": 0.071, "b": 0.074, "c": 0.082}, "O": {"a": 0.111, "b": 0.107, "c": 0.112}}}, "ground_state": {"method": "r²SCAN", "program": "dft", "energy_above_hull_meV_per_atom": 11, "magnetic_order": "none"}, "notes_on_the_results": {"notes": ["For the interpolation, each force constant, apart from the dipoles' part, which is summed by Ewald's method, is shared among its pair's periodic images, with weights that fall as the seventh power of their distance, and the shares are then adjusted to meet Born and Huang's conditions of rotational invariance and zero stress. That leaves the modes at the superlattice's own wavevectors as they were calculated.", "The zone's boundary is listed only where a wave doubles the cell. The softest mode there has 46% of its kinetic energy on O, 28% on Y and 25% on P, and moves the atoms mostly along b. O moves furthest.", "The dispersion's lines are in the reciprocal axes of the conventional cell, and run from Γ up to the wave that doubles the primitive cell. A point with * is interpolated, which is least sure for the lowest branches, and can make a real mode imaginary, or an imaginary one real. At ζ = 0 the longitudinal modes have their shift for that direction.", "The remaining notes are on the crystal's structure and ground state.", "The crystal lies 11 meV per atom above another structure of this formula, a measured one (COD 1533452) in space group P2_1/m."]}, "run_times": {"this_property": ["r²SCAN single point, 43 runs (26 atoms, 32 k-points): 32 to 39 s each on 4 vCPUs (Intel Xeon), summing to 26 min.", "r²SCAN single point, 139 runs (52 atoms, 16 k-points): 10 to 64 s each on 16 vCPUs, summing to 57 min.", "r²SCAN DFPT permittivity and Born charges with their ground state (26 atoms, 32 k-points, further k-points of its own for the field's response): 11 s on 16 vCPUs (AMD EPYC).", "phonopy, phonon spectrum and thermal properties from given force constants (26 atoms): 5 s on 4 vCPUs (AMD EPYC).", "phonopy, phonon spectrum and thermal properties from given force constants (26 atoms): 49 s on 1 vCPU (Intel Xeon).", "phonopy, phonon density of states from given force constants (26 atoms): 11 s on 1 vCPU (Intel Xeon).", "phonopy, phonon dispersion from given force constants (26 atoms): 1 s on 1 vCPU (Intel Xeon).", "Together these used 17 vCPU-hours."]}}